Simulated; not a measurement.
{"material": "amorphous Si₇₂Y₂₈ oxynitride with 60% N", "family": "silicate glasses and oxynitrides", "design": {"base": "Si", "second": "Y", "second_percent": 28, "third": null, "third_percent": 0, "fourth": null, "fourth_percent": 0, "nitrogen": 60}, "nominal_atomic_percent": {"N": 35.32, "O": 23.54, "Si": 29.62, "Y": 11.52}, "method": "One cell of this glass, which learned potentials quenched from the melt and DFT then relaxed. One cell's values scatter about the glass's. Springs kept the hot anions from pairing. So fast a quench leaves more disorder than a real glass has, and the composition may really crystallise or unmix. VASP then calculated the cells in r²SCAN+rVV10 at one k-point, without spin. A cell counts as relaxed if no force is over 0.15 eV/Å. A learned potential proposes how the ions follow a strain or a field, and directions in which it slides are pinned. That can leave one cell's modulus a fifth too high. The moduli are Voigt's averages, an upper bound. Neighbours are counted within 1.32 times the cation's usual distance to its three nearest anions, and their means are over the cations. The mean bond length averages each kind of bond's median. The formation energy is from the elements' crystals and molecules, whose runs had their own cutoff and k-meshes, with no correction. The electrons' responses are plain r²SCAN's. The spectrum is of independent electrons on a finer mesh, with the empty bands raised by HSE06's shift. Tauc's line is fitted where α is 30,000 to 200,000 per cm, and no gap is given where it ends well below the cells' lowest transitions. The index is at 633 nm, from ε∞ in a finite field, with that spectrum's dispersion.", "check_against_measurements": {"summary": "Against measurements on dense films and bulk glasses of oxides and oxynitrides, this method's mean error, and its root-mean-square error in a change, were: density 1% low and 5% (45 cases); Young's modulus 18% low and 21% (29 cases); index 1% high and 3% (34 cases); dielectric constant κ 3% low and 37% (76 cases); Tauc gap 13% low and 23% (31 cases, and 1 with no value). Over amorphous materials of all sorts, they were 1% high and 2% for 50 bond lengths, and 1% high and 13% for 53 coordination numbers. No formation energy or thermal conductivity was compared.", "properties": {"density": {"bar": "met", "least_change_taken_as_resolved": "12%"}, "Young's modulus": {"bar": "missed, with an error in a change of 21% (23% among films), against a bar of 11% and 64% for predicting no change", "least_change_taken_as_resolved": "26%"}, "refractive index": {"bar": "missed, with an error in a change of 4.1% among films, against a bar of 3.5% and 19% for predicting no change", "least_change_taken_as_resolved": "7%"}, "dielectric constant κ": {"bar": "missed, with an error in a change of 37% (45% among films), against a bar of 15% and 90% for predicting no change", "least_change_taken_as_resolved": "57%"}, "Tauc gap": {"bar": "missed, with an error in a change of 23%, against a bar of 9% and 39% for predicting no change", "least_change_taken_as_resolved": "26%"}, "mean bond length": {"bar": "missed, with an error in a change of 2.7% among films, against a bar of 2% and 22% for predicting no change", "least_change_taken_as_resolved": "4%"}, "mean coordination number": {"bar": "missed, with an error in a change of 13% (15% among films), against a bar of 10% and 69% for predicting no change", "least_change_taken_as_resolved": "17%"}}}, "atoms_in_the_cell": {"N": 35, "O": 22, "Si": 29, "Y": 11}, "density_g_per_cm3": 3.582, "youngs_modulus_gpa": 149.536, "mean_coordination": 4.55, "mean_bond_length_angstrom": 1.949, "formation_energy_ev_per_atom": -2.027, "bulk_modulus_gpa": 118.191, "shear_modulus_gpa": 57.999, "failures": [], "structure_from_the_learned_potential": {"cubic_cell_side_angstrom": 10.699, "positions_angstrom": {"N": [[2.672, 10.138, 4.777], [4.39, 7.605, 4.307], [8.065, 2.72, 6.537], [1.163, 6.986, 0.625], [0.996, 1.584, 10.458], [6.634, 8.822, 6.441], [3.717, 1.686, 9.363], [6.269, 1.848, 0.001], [0.811, 7.837, 8.62], [7.843, 9.349, 3.908], [3.314, 6.838, 8.865], [10.062, 3.842, 7.387], [5.231, 6.553, 7.005], [9.667, 4.492, 4.742], [9.643, 1.321, 8.372], [2.341, 9.915, 10.072], [10.592, 1.8, 5.674], [9.04, 10.133, 6.496], [10.355, 9.978, 3.032], [5.988, 10.405, 8.787], [7.455, 5.682, 3.569], [6.318, 0.473, 5.856], [1.415, 5.548, 7.09], [9.141, 1.769, 0.372], [10.318, 9.958, 9.89], [1.135, 10.296, 7.316], [4.271, 4.221, 8.017], [9.623, 4.914, 1.809], [4.73, 2.941, 2.452], [3.96, 9.807, 7.285], [3.694, 5.132, 5.308], [7.304, 6.485, 1.049], [7.238, 3.684, 1.38], [7.647, 9.252, 0.675], [5.47, 3.071, 5.471]], "O": [[9.616, 7.311, 4.525], [5.518, 5.663, 9.815], [9.422, 7.798, 2.08], [2.657, 2.319, 3.676], [1.142, 5.204, 3.455], [8.119, 3.521, 9.32], [9.37, 7.426, 10.195], [1.706, 3.548, 8.898], [6.626, 1.291, 2.703], [7.279, 7.453, 8.559], [4.831, 5.73, 1.813], [2.369, 3.881, 1.354], [3.03, 1.199, 1.309], [2.612, 7.744, 6.364], [2.979, 2.745, 6.667], [7.858, 6.281, 6.184], [2.459, 8.409, 2.625], [0.138, 2.819, 2.875], [4.681, 9.862, 3.036], [5.057, 7.896, 0.612], [5.995, 2.172, 7.981], [0.041, 5.287, 9.538]], "Si": [[5.596, 10.057, 7.095], [4.582, 5.814, 8.486], [0.62, 4.589, 8.165], [2.515, 0.908, 10.424], [9.399, 8.637, 3.536], [10.215, 0.963, 9.974], [2.026, 6.955, 7.78], [8.632, 5.999, 4.78], [3.111, 2.667, 2.114], [8.874, 2.823, 8.067], [6.51, 2.108, 6.429], [4.031, 6.812, 5.74], [2.553, 9.727, 6.417], [8.412, 7.78, 0.771], [5.486, 1.292, 9.267], [5.659, 6.385, 0.547], [4.266, 3.865, 6.346], [10.423, 4.378, 3.16], [9.556, 3.176, 5.842], [0.995, 9.541, 8.942], [0.211, 6.892, 9.983], [3.477, 8.987, 3.756], [7.794, 2.735, 0.012], [7.979, 5.155, 1.972], [6.822, 7.235, 7.047], [6.077, 2.421, 1.636], [10.27, 0.505, 6.883], [7.674, 9.889, 5.56], [3.144, 2.977, 8.374]], "Y": [[8.377, 0.178, 1.962], [0.34, 3.572, 0.511], [5.425, 4.739, 3.74], [6.162, 8.236, 2.723], [4.24, 8.846, 9.499], [4.75, 1.122, 4.077], [8.157, 9.382, 8.961], [0.878, 9.07, 1.247], [0.898, 0.918, 3.901], [2.545, 6.207, 2.032], [1.592, 4.178, 5.321]]}}, "structure_relaxed_by_dft": {"cubic_cell_side_angstrom": 10.689, "positions_angstrom": {"N": [[2.69, 10.131, 4.762], [4.38, 7.588, 4.294], [8.054, 2.719, 6.524], [1.16, 6.971, 0.627], [0.99, 1.58, 10.465], [6.628, 8.807, 6.448], [3.71, 1.69, 9.373], [6.257, 1.856, 0.007], [0.806, 7.834, 8.603], [7.836, 9.346, 3.916], [3.302, 6.83, 8.846], [10.048, 3.838, 7.369], [5.221, 6.535, 6.989], [9.655, 4.495, 4.726], [9.631, 1.323, 8.361], [2.341, 9.908, 10.054], [10.582, 1.799, 5.649], [9.039, 10.121, 6.489], [10.361, 9.955, 3.046], [5.983, 10.401, 8.785], [7.455, 5.695, 3.566], [6.315, 0.471, 5.864], [1.413, 5.547, 7.056], [9.129, 1.766, 0.368], [10.312, 9.951, 9.872], [1.132, 10.292, 7.297], [4.25, 4.214, 8.013], [9.622, 4.912, 1.795], [4.723, 2.937, 2.456], [3.952, 9.793, 7.284], [3.683, 5.119, 5.3], [7.298, 6.478, 1.041], [7.231, 3.69, 1.384], [7.642, 9.261, 0.654], [5.461, 3.062, 5.466]], "O": [[9.619, 7.306, 4.536], [5.497, 5.647, 9.81], [9.374, 7.795, 2.095], [2.655, 2.349, 3.699], [1.154, 5.196, 3.44], [8.113, 3.522, 9.313], [9.37, 7.43, 10.192], [1.688, 3.548, 8.89], [6.634, 1.302, 2.72], [7.249, 7.436, 8.573], [4.841, 5.707, 1.816], [2.376, 3.876, 1.342], [3.011, 1.188, 1.335], [2.611, 7.744, 6.349], [2.974, 2.721, 6.668], [7.857, 6.278, 6.189], [2.466, 8.413, 2.6], [0.14, 2.811, 2.877], [4.703, 9.842, 3.029], [5.048, 7.878, 0.622], [5.987, 2.178, 7.982], [0.031, 5.292, 9.507]], "Si": [[5.586, 10.048, 7.099], [4.572, 5.804, 8.473], [0.616, 4.595, 8.134], [2.507, 0.905, 10.426], [9.389, 8.631, 3.553], [10.202, 0.964, 9.961], [2.015, 6.948, 7.759], [8.629, 5.996, 4.784], [3.108, 2.665, 2.123], [8.861, 2.824, 8.057], [6.498, 2.108, 6.43], [4.019, 6.798, 5.727], [2.556, 9.721, 6.401], [8.395, 7.778, 0.768], [5.477, 1.295, 9.265], [5.661, 6.368, 0.546], [4.258, 3.855, 6.344], [10.416, 4.377, 3.146], [9.543, 3.175, 5.826], [0.996, 9.538, 8.922], [0.214, 6.889, 9.965], [3.481, 8.975, 3.742], [7.786, 2.74, 0.018], [7.98, 5.156, 1.971], [6.805, 7.217, 7.051], [6.071, 2.426, 1.643], [10.266, 0.511, 6.867], [7.663, 9.879, 5.567], [3.133, 2.969, 8.377]], "Y": [[8.369, 0.181, 1.96], [0.361, 3.588, 0.481], [5.424, 4.734, 3.744], [6.166, 8.21, 2.74], [4.243, 8.833, 9.513], [4.745, 1.113, 4.076], [8.149, 9.367, 8.942], [0.865, 9.058, 1.245], [0.906, 0.914, 3.886], [2.559, 6.205, 2.026], [1.593, 4.132, 5.291]]}}, "run_times": ["melt and quench on the learned potential PET-MAD-S 1.6 (with VASP's single points, to correct its pressure), 6 runs (97 to 102 atoms): 3,203 to 11,152 s each on 4 vCPUs (AMD EPYC, Intel Xeon).", "r²SCAN+rVV10 relaxation in VASP, 6 runs (97 to 102 atoms): 232 to 563 s each on 16 vCPUs (AMD EPYC).", "r²SCAN response to a field in VASP, 4 runs (100 to 102 atoms): 969 to 1,523 s each on 16 vCPUs (AMD EPYC, Intel Xeon).", "r²SCAN+rVV10 force constants in VASP, 4 runs (100 to 102 atoms): 413 to 600 s each on 16 vCPUs (AMD EPYC, Intel Xeon).", "r²SCAN+rVV10 elastic constants in VASP, 6 runs (97 to 102 atoms): 620 to 1,232 s each on 16 vCPUs (AMD EPYC, Intel Xeon).", "HSE06 levels in VASP, 4 runs (100 to 102 atoms): 132 to 202 s each on 16 vCPUs (AMD EPYC, Intel Xeon).", "r²SCAN optical spectrum in VASP, 4 runs (100 to 102 atoms): 484 to 767 s each on 16 vCPUs (AMD EPYC, Intel Xeon)."]}